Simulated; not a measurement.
{"material": "amorphous SiO₂/largely crystalline HfO₂ with an oxide layer of 75% Na and 25% Dy", "family": "dipole layers between amorphous silica and largely crystalline hafnia", "design": {"dopant": "Na", "codopant": "Dy", "share": 25}, "added_cations_1e14_per_cm2": {"Dy": 1.81, "Na": 5.44}, "method": "Learned potentials made this structure. NEP89 quenched the two films, and PET-MAD relaxed them, and then, with every mass set to 25 u, melted the middle of the stack at 5000 K, held it at 3200 K for 4.5 ps, cooled it to 1400 K in 9 ps and then to 100 K, and relaxed it. r²SCAN in our DFT code at 500 eV (PAW, Γ point, dipole correction) then relaxed it for up to 12 steps, towards 0.12 eV/Å. Atoms tagged 0 stayed where the potentials put them, and those tagged 2 moved as one body. The undoped stacks' and crystalline oxides' values were calculated beforehand in our DFT code, with the same PAW files. A threshold shift is the vacuum step of a blank, which is the same stack with a layer of HfO₂, less this stack's. The learned potential is poor for open 4f shells, so it melted Y in place of Dy, and only the DFT relaxation tells the two apart. There Dy is trivalent, with its 4f electrons held in the core, so their levels are left out of the gap.", "check_against_measurements": "This method missed its check: for six elements, differences between mean shifts were 0.32 V off, where 0.25 was allowed and predicting no change gives 0.44. That supports a large change's direction, and not its size. The other quantities are unchecked. Measured with Dy alone, in other stacks: about −0.25 V from a 1 nm cap, of which an unknown share reached the interface (Van Elshocht et al., Journal of Vacuum Science and Technology B 27, 209, 2009). No measured shift was compared for Na.", "limits": "There is no silicon channel, gate metal or fixed charge, and the layer was put at the interface by hand. The potentials have no explicit long-range electrostatics. PET-MAD's energies favour large dipoles more than r²SCAN's do, so it probably exaggerates differences between layers. The slab's free faces can set its gap. The melt's height is fixed by an assumed volume for each oxide, which the added thickness mostly repeats.", "note": "This is one small glass. Its step scatters from glass to glass by 0.6 to 1.2 V, depending on the layer, so only the mean of many is a prediction. A state's shares are as our DFT code divides it among the atoms, and another division would give other shares.", "caution": "Some of these results are doubtful; see the notes after them.", "zero_of_the_shifts": "The blank only adds HfO₂ to HfO₂, which should shift nothing, yet its vacuum step lies 0.26 ± 0.05 V from that of the stack with no layer, for an unknown cause. So the zero of these shifts is unsure by about that much, and those from the blank were mostly more negative than the measured ones.", "threshold_shift_of_all_cells_V": {"mean": -1.34, "standard_error": 0.082, "cells": 127, "mean_from_the_stack_with_no_layer": -1.087}, "r2SCAN": {"vacuum_step_hafnia_less_silica_eV": -0.556, "slab_gap_eV": 4.214, "highest_filled_state_shares": {"O": 0.96, "Si": 0.0, "Hf": 0.04, "Na": 0.0, "Dy": 0.0}, "lowest_empty_state_shares": {"O": 0.41, "Si": 0.0, "Hf": 0.57, "Na": 0.02, "Dy": 0.0}, "threshold_shift_V": -0.827, "largest_force_left_eV_per_angstrom": 0.132, "dopants": {"Dy": {"effective_coordination_number": 5.2, "oxygen_bond_angstrom": 2.231, "share_of_its_oxygens_on_Si": 0.56, "share_of_its_oxygens_on_Hf": 0.56}, "Na": {"effective_coordination_number": 4.37, "oxygen_bond_angstrom": 2.383, "share_of_its_oxygens_on_Si": 0.41, "share_of_its_oxygens_on_Hf": 0.63}}, "Si_O_Si_bridges": 44, "oxygens_on_one_Si": 8, "O_O_bonds": 0}, "structure_from_the_learned_potentials": {"cell_angstrom": [10.5, 10.5, 28.0], "elements": "O O O O O O O O Si O Si O O O Si O Si O O Si O Si O O Si Si Si O O O Si O O O Si O Si O O O Si O O O O O O O O Si Si Si Si O Si O O O O Si O O Si O Si O Si O O O Si Si Hf O O Hf Hf O O O O Hf O O O O O Hf O Hf O O O O Hf O O Hf O Hf O Hf O O O O O O Hf O O O O Hf Hf Hf O Hf O O Hf O O O Hf O Hf O O O Hf Hf O O Hf O Hf O O O Hf O Hf O O O O Na O Na Dy Na O Dy Na Na Na O", "tags": "00101010110110110010100000011110010101010110100010100010111100111010101121212222121221211112112121121212221122221211212211212212212211211112121111111111111111", "positions_angstrom": [[5.346, 7.885, 5.361], [6.791, 5.822, 5.762], [7.527, 9.812, 10.299], [0.037, 2.566, 6.577], [5.932, 5.695, 11.925], [3.437, 4.273, 7.996], [8.668, 4.954, 11.981], [1.665, 0.792, 5.609], [5.211, 10.216, 12.663], [7.714, 1.781, 10.472], [1.586, 2.216, 6.371], [7.313, 5.112, 9.807], [1.31, 9.414, 10.448], [2.336, 8.826, 7.107], [8.095, 0.542, 9.407], [1.94, 3.727, 9.842], [7.77, 0.373, 6.21], [4.191, 5.452, 5.737], [7.517, 2.8, 13.246], [1.474, 7.513, 7.584], [5.573, 2.756, 11.592], [8.383, 5.905, 6.031], [7.542, 0.557, 7.805], [5.347, 9.317, 7.557], [9.937, 8.491, 5.821], [5.214, 8.133, 8.672], [2.143, 9.734, 5.746], [0.347, 3.654, 11.892], [5.819, 8.806, 12.108], [3.894, 8.531, 9.528], [0.319, 0.171, 10.616], [5.153, 6.782, 7.757], [8.458, 3.424, 7.896], [2.972, 2.751, 12.008], [2.932, 2.97, 8.811], [4.276, 0.427, 11.522], [5.375, 6.476, 6.16], [7.984, 7.344, 11.476], [8.534, 5.994, 7.656], [2.795, 7.668, 11.723], [9.028, 3.075, 6.398], [6.552, 0.67, 12.794], [9.877, 4.817, 9.649], [8.937, 9.77, 5.91], [0.607, 9.464, 13.92], [9.098, 7.178, 5.284], [3.725, 9.862, 5.305], [1.899, 6.135, 6.804], [9.714, 0.335, 9.419], [8.52, 4.809, 8.766], [6.957, 8.474, 10.975], [2.922, 4.879, 6.565], [5.168, 9.394, 5.929], [10.449, 7.977, 7.275], [10.424, 0.42, 13.64], [0.84, 8.941, 5.042], [6.345, 7.736, 9.683], [1.286, 1.45, 10.588], [10.027, 0.335, 12.045], [1.575, 2.904, 11.191], [6.382, 10.398, 5.496], [2.355, 1.893, 7.757], [2.456, 8.209, 10.273], [4.103, 2.252, 9.624], [6.995, 2.043, 11.939], [8.192, 1.866, 5.702], [4.201, 2.015, 11.23], [2.261, 3.598, 5.773], [1.745, 7.242, 9.147], [8.988, 4.465, 5.546], [10.132, 5.031, 11.242], [7.384, 5.77, 11.379], [4.197, 2.266, 22.533], [6.808, 7.702, 19.364], [2.908, 4.019, 22.903], [6.263, 2.046, 14.858], [1.531, 4.018, 21.433], [0.409, 9.268, 21.137], [8.189, 5.761, 20.942], [8.183, 9.263, 20.942], [6.902, 3.332, 16.238], [4.194, 9.266, 22.534], [7.82, 5.952, 17.414], [5.662, 5.767, 21.135], [5.348, 7.516, 22.954], [1.422, 0.461, 19.209], [2.935, 9.266, 20.95], [8.302, 3.931, 17.479], [1.358, 7.082, 17.018], [0.206, 5.659, 16.017], [1.087, 1.434, 14.205], [8.153, 7.515, 22.895], [6.892, 3.595, 18.955], [10.175, 5.447, 18.188], [1.53, 7.519, 21.435], [1.846, 4.937, 15.221], [2.902, 0.516, 22.905], [5.175, 9.415, 19.028], [1.582, 7.66, 19.416], [4.199, 5.766, 22.531], [9.166, 2.097, 17.681], [6.782, 4.018, 21.428], [6.112, 0.892, 16.465], [0.094, 7.519, 22.958], [5.35, 4.017, 22.956], [2.905, 7.519, 22.906], [4.478, 5.823, 15.532], [4.509, 2.843, 14.811], [9.442, 9.266, 22.526], [2.939, 5.77, 20.95], [0.412, 2.268, 21.137], [5.658, 9.268, 21.138], [4.22, 3.066, 17.748], [9.444, 2.267, 22.527], [10.446, 1.813, 16.175], [3.549, 4.159, 15.992], [5.345, 0.517, 22.958], [5.875, 1.949, 18.118], [8.152, 0.519, 22.891], [0.092, 0.517, 22.955], [3.387, 7.312, 16.467], [0.36, 10.402, 16.616], [8.155, 4.02, 22.904], [3.241, 5.534, 17.701], [6.775, 0.518, 21.426], [8.186, 2.275, 20.943], [1.069, 9.237, 18.101], [0.414, 5.769, 21.142], [0.096, 4.016, 22.957], [9.723, 3.87, 15.862], [1.529, 0.518, 21.433], [9.444, 5.765, 22.529], [1.801, 2.372, 16.855], [9.588, 8.498, 18.164], [6.778, 7.518, 21.425], [4.823, 8.045, 17.705], [1.64, 5.783, 18.797], [6.661, 0.308, 19.22], [4.222, 0.695, 18.759], [2.937, 2.264, 20.951], [8.616, 6.952, 18.847], [5.659, 2.268, 21.137], [2.606, 2.103, 18.685], [1.698, 3.833, 19.344], [0.449, 6.284, 11.658], [2.876, 8.009, 14.659], [9.21, 0.858, 14.634], [9.396, 3.681, 13.681], [2.736, 9.334, 17.018], [4.601, 6.861, 13.225], [2.519, 10.214, 15.039], [9.318, 8.926, 15.615], [4.51, 10.285, 14.077], [1.192, 7.45, 13.272], [8.967, 0.343, 19.106], [4.976, 5.108, 9.913], [5.58, 5.829, 18.292], [10.056, 6.829, 14.689]]}, "structure_after_r2SCAN": {"cell_angstrom": [10.5, 10.5, 28.0], "elements": "O O O O O O O O Si O Si O O O Si O Si O O Si O Si O O Si Si Si O O O Si O O O Si O Si O O O Si O O O O O O O O Si Si Si Si O Si O O O O Si O O Si O Si O Si O O O Si Si Hf O O Hf Hf O O O O Hf O O O O O Hf O Hf O O O O Hf O O Hf O Hf O Hf O O O O O O Hf O O O O Hf Hf Hf O Hf O O Hf O O O Hf O Hf O O O Hf Hf O O Hf O Hf O O O Hf O Hf O O O O Na O Na Dy Na O Dy Na Na Na O", "tags": "00101010110110110010100000011110010101010110100010100010111100111010101121212222121221211112112121121212221122221211212211212212212211211112121111111111111111", "positions_angstrom": [[5.346, 7.885, 5.361], [6.791, 5.822, 5.762], [7.719, 9.703, 10.218], [0.037, 2.566, 6.577], [5.905, 5.596, 11.858], [3.437, 4.273, 7.996], [8.635, 4.864, 11.967], [1.665, 0.792, 5.609], [5.266, 10.121, 12.57], [7.748, 1.687, 10.414], [1.586, 2.216, 6.371], [7.294, 5.075, 9.772], [1.434, 9.418, 10.354], [2.336, 8.826, 7.107], [8.191, 0.493, 9.369], [1.872, 3.604, 9.838], [7.77, 0.373, 6.21], [4.191, 5.452, 5.737], [8.058, 2.4, 13.154], [1.474, 7.513, 7.584], [5.762, 2.701, 11.695], [8.383, 5.905, 6.031], [7.542, 0.557, 7.805], [5.347, 9.317, 7.557], [9.937, 8.491, 5.821], [5.214, 8.133, 8.672], [2.143, 9.734, 5.746], [0.45, 3.742, 11.985], [5.846, 8.757, 11.893], [3.926, 8.517, 9.537], [0.364, 0.076, 10.671], [5.153, 6.782, 7.757], [8.458, 3.424, 7.896], [3.081, 2.84, 12.017], [2.932, 2.97, 8.811], [4.353, 0.491, 11.53], [5.375, 6.476, 6.16], [7.986, 7.242, 11.44], [8.534, 5.994, 7.656], [2.849, 7.545, 11.661], [9.028, 3.075, 6.398], [6.674, 0.478, 12.734], [9.862, 4.73, 9.655], [8.937, 9.77, 5.91], [0.56, 8.802, 13.922], [9.098, 7.178, 5.284], [3.725, 9.862, 5.305], [1.899, 6.135, 6.804], [9.825, 0.352, 9.425], [8.52, 4.809, 8.766], [7.053, 8.409, 10.864], [2.922, 4.879, 6.565], [5.168, 9.394, 5.929], [10.449, 7.977, 7.275], [10.476, -0.195, 13.664], [0.84, 8.941, 5.042], [6.428, 7.71, 9.565], [1.249, 1.393, 10.91], [10.056, -0.114, 12.08], [1.621, 2.894, 11.28], [6.382, 10.398, 5.496], [2.355, 1.893, 7.757], [2.487, 8.162, 10.25], [4.162, 2.374, 9.67], [7.162, 1.893, 11.944], [8.192, 1.866, 5.702], [4.336, 2.092, 11.279], [2.261, 3.598, 5.773], [1.777, 7.202, 9.126], [8.988, 4.465, 5.546], [10.112, 4.988, 11.244], [7.364, 5.687, 11.345], [5.026, 1.483, 22.415], [7.587, 6.935, 19.245], [3.738, 3.236, 22.785], [7.248, 1.296, 14.876], [2.361, 3.235, 21.315], [1.239, 8.486, 21.019], [9.019, 4.978, 20.824], [9.013, 8.48, 20.824], [7.7, 2.492, 16.428], [5.023, 8.483, 22.416], [8.573, 5.186, 17.356], [6.492, 4.984, 21.017], [6.177, 6.733, 22.836], [2.177, -0.305, 19.154], [3.765, 8.484, 20.832], [9.127, 3.192, 17.638], [2.129, 6.165, 16.908], [1.028, 4.711, 15.96], [1.242, 0.701, 14.198], [8.983, 6.732, 22.777], [7.638, 2.917, 19.015], [10.952, 4.601, 18.122], [2.36, 6.736, 21.317], [2.654, 3.816, 15.364], [3.732, -0.266, 22.787], [6.018, 8.688, 18.901], [2.382, 6.877, 19.288], [5.029, 4.983, 22.413], [9.977, 1.387, 17.844], [7.612, 3.235, 21.31], [6.787, 0.098, 16.391], [0.924, 6.736, 22.84], [6.179, 3.234, 22.838], [3.735, 6.736, 22.788], [5.129, 5.338, 15.245], [5.53, 2.262, 14.751], [10.272, 8.483, 22.408], [3.769, 4.987, 20.832], [1.241, 1.486, 21.019], [6.488, 8.486, 21.02], [4.97, 2.317, 17.605], [10.274, 1.485, 22.409], [11.063, 1.078, 16.213], [4.544, 3.558, 15.852], [6.175, -0.265, 22.84], [6.654, 1.228, 18.011], [8.982, -0.264, 22.773], [0.922, -0.266, 22.837], [4.089, 6.683, 16.33], [0.864, 9.591, 16.602], [8.985, 3.237, 22.786], [4.196, 4.909, 17.61], [7.605, -0.265, 21.308], [9.015, 1.492, 20.825], [1.757, 8.511, 18.113], [1.244, 4.986, 21.024], [0.926, 3.233, 22.839], [10.354, 3.06, 15.863], [2.358, -0.265, 21.315], [10.273, 4.982, 22.411], [2.48, 1.228, 16.768], [10.344, 7.672, 18.129], [7.608, 6.735, 21.307], [5.593, 7.441, 17.492], [2.528, 5.002, 18.66], [7.492, -0.423, 19.091], [5.021, -0.056, 18.682], [3.767, 1.481, 20.833], [9.399, 6.136, 18.794], [6.489, 1.486, 21.019], [3.411, 1.299, 18.545], [2.552, 3.053, 19.185], [0.331, 6.34, 11.523], [3.162, 7.389, 14.623], [9.297, 0.25, 14.716], [9.238, 4.051, 13.964], [3.333, 8.614, 16.962], [4.76, 6.94, 13.058], [2.744, 9.547, 15.065], [9.775, 8.066, 15.811], [4.565, 9.849, 13.941], [1.41, 6.977, 13.229], [9.796, -0.381, 19.135], [4.984, 5.135, 9.798], [6.35, 5.144, 18.373], [10.694, 5.774, 14.624]]}, "notes_on_the_results": {"known_limit": "Where our DFT code holds a lanthanide's 4f shell in the core, it uses pslibrary's PAW files with an added f projector. That projector was set by agreement with VASP, so a repeat in VASP isn't wholly independent. "}, "run_times": ["melt and quench of 2 cells with the learned potential PET-MAD, 64 runs (158 atoms): 2,603 to 5,170 s each on 4 vCPUs (AMD EPYC, Intel Xeon).", "r²SCAN relaxation in our DFT code, 127 runs (158 atoms): 119 to 779 s each on 16 vCPUs (AMD EPYC, Intel Xeon).", "HSE06 single point in our DFT code, 4 runs (158 atoms): 431 to 1,361 s each on 16 vCPUs (AMD EPYC, Intel Xeon)."]}